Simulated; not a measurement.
{"property": "core-level binding energies and their shifts (XPS)", "surface": "bare cubic TaN(100), distorted", "species": "MoOCl4 (tetrachlorooxomolybdenum), adsorbed whole. Its O is bonded to 1 Ta of the surface; its Mo is bonded to 1 N and 1 Ta of the surface; 3 of its Cl are each bonded to 1 Ta of the surface.", "structure_from": "r²SCAN+rVV10 in our DFT code relaxed it, after a search with a learned potential. It's the lowest structure found in which the adsorbate stays whole, but the search also met a lower product of a reaction. In that functional it lies at -7.55 eV from the clean slab and the free adsorbate.", "series": ["Core levels after adsorption of compounds of Mo on bare cubic TaN(100), distorted, changing the ligands", "Core levels after adsorption of MoOCl4 on the bare (100) faces of cubic nitrides and carbides, changing the compound"], "slab": "The slab was cut from the bulk crystal, with 3 atomic layers. The lowest is held at the bulk's places. The best arrangements from annealing with the learned potential PET-MAD-S were at most 0.01 eV lower in DFT. Here its cell has 48 Ta, 48 N, Mo, O and 4 Cl in all, on 1.54 nm², which makes 0.65 of the added species per nm². Real cubic TaN has vacancies. This perfect, thin slab distorts, which lifts one top N in four and lowers the energy by about 0.17 eV for each top Ta. That pattern is this cell's, not a measured one, and an adsorbate can change it. The clean face is metastable, as a rearranged form of a slab of 64 atoms lies about 0.9 eV lower in r²SCAN+rVV10.", "definition": "A binding energy is the energy that takes one electron out of that atom's core shell, with the other electrons relaxed and the nuclei held, as in the main line of an X-ray photoelectron spectrum (XPS). It counts from the Fermi level. For a shift from a gas, the clean face's work function is added. A shift is this line less the other, so that a positive one is a higher binding energy. Its initial-state part is the change in the depth of the shell's Kohn–Sham level without a hole, and its final-state part is the rest, which is negative where the hole is better screened. Satellites, multiplets and vibrations are left out.", "method": "Plane-wave PAW DFT in VASP 6.6.1, in r²SCAN, RPBE and PBEsol, all on that one structure, with a cutoff of 450 eV, real-space projectors, Gaussian smearing of 0.15 eV, a Γ-centred 3×3 mesh, and the Coulomb kernel cut off across the vacuum. The PAW files are Ta_pv, N_GW, Mo_sv, O and Cl_GW. Each energy is the difference of two self-consistent total energies, with and without the hole (ΔSCF). The hole is spherical and has no spin, and the rest of the core is frozen. The runs have no spin. The electron goes to the Fermi level. Our own classical correction, for a charge and its mirror image with the calculated dipole, takes out the repulsion of the hole's periodic images. Charges are Bader's, from critic2, and count the hole's own. They're only a rough guide to a shift, since a hole makes its atom's basin swell, and the border between two atoms of one element moves easily. So a species' gain of Bader electrons overstates what the hole draws from the slab, most of all where its atom is bonded to the surface. A bond here is a distance within about 0.4 Å of the sum of two covalent radii.", "scale": "The calculation gives only differences, so each functional is made to match one measured line of each element, which no shift depends on: Mo 3d5/2 at 227.9 eV from the Fermi level in molybdenum (as given by the X-Ray Data Booklet); Cl 2p3/2 at 207.39 eV in HCl gas (as given by Beach, 1985); O 1s at 539.9 eV in H2O gas (as given by Ozaki et al., 2016); Ta 4f7/2 at 21.6 eV from the Fermi level in tantalum (as given by the X-Ray Data Booklet); N 1s at 405.52 eV in NH3 gas (as given by Jana and Herbert, 2023).", "known_errors": "Our lab check was on faces of metals, clean and with atoms or small molecules. r²SCAN missed 19 measured shifts of the substrate's own top atoms by 0.07 eV on average, or 20% of their mean size (RPBE by 0.06 eV and PBEsol by 0.06 eV), and by 0.1 at most, and had the right sign in 15 of the 15 of 0.2 eV or more. It missed 34 binding energies by 0.20 eV on average, or 0.05% (RPBE by 0.26 eV and PBEsol by 0.27 eV), and by 0.7 at most. In a change of those from one species or surface to another it missed by 0.29 eV, or 23% of the changes' mean size. That met our own marks. It had no case like this one, with such a species on this sort of substrate, so these values' errors may be larger. A transition metal's own line in a compound is less sure: r²SCAN missed 6 measured shifts of Ti, Cr, Fe and Co between gases by 0.45 eV on average, or 18% (HSE06 by 0.30 eV). The scale of Mo and Ta is set in a metallic crystal, and carries over to other materials less well. On such scales r²SCAN's binding energies of gases were off from measurements by -0.1 to +0.1 eV for Sn, -1.2 to -0.3 eV for Ti, -1.1 to -0.3 eV for Cr, +0.3 to +0.4 eV for Fe and +0.2 to +0.9 eV for Co (at most 0.3%), and no other element was tested. A distance between such a line and another element's has that error too, and shifts between like compounds should be surer. On the molecules by which we chose the PAW files, r²SCAN's shifts differed on average from those of all-electron PySCF, whose whole core relaxes, by 0.17 eV for Mo (3%; 4 molecules; 0.04 eV in the final-state part alone), 0.09 eV for Cl (3%; 7 molecules; 0.03 eV in the final-state part alone), 0.03 eV for O (2%; 8 molecules; 0.05 eV in the final-state part alone), 0.19 eV for Ta (6%; 3 molecules; 0.07 eV in the final-state part alone) and 0.04 eV for N (1%; 8 molecules; 0.02 eV in the final-state part alone). In tests on Al, Cu or Ru, a line moved by 0.02 eV on average and 0.07 at most with the holes twice as far apart, at the same coverage (6 holes, in PBEsol); by 0.01 eV on average and 0.02 at most with a finer k-mesh (6 holes, in PBEsol); by 0.04 eV on average and 0.14 at most with a cutoff of 600 eV and exact projectors (6 holes, in r²SCAN). At the top of a tall species the holes' distance moved one by 0.11 eV. No thicker slab of a metal was tested. No shift of a surface species from a free molecule was checked against measurements, and such a one also has the error of the face's vacuum level. The lines are for this coverage, and include the field of the species in the other cells. In three PBEsol tests outside metals, a quarter of the coverage moved a line by 0.14 to 0.37 eV, or 14 to 27% of the species' change to the vacuum level. A line also depends on its structure: bonds 0.02 Å shorter moved one molecule's Hf 4f by 0.22 eV.", "doubts_on_the_structure": ["It counts as whole, but has 1 Mo–O bond stretched by over 18%, and so has gone part of the way to a reaction."], "substrate": {"about": "Its own lines are of a hole in a supercell of 128 atoms of the bulk crystal, at the slab's calculated lattice. The scales' crystals have lattices of their own, so even a pure metal's line can differ a little from the one that sets its scale.", "doubt": "Ta's levels in the clean slab's middle lie 0.8 eV higher than the bulk's, from the Fermi level in r²SCAN. So the slab is probably too thin, or too distorted, and its lines and shifts may be off by as much.", "binding_energy_eV": {"Ta 4f7/2": {"r²SCAN": 24.02, "RPBE": 23.92, "PBEsol": 23.89}, "N 1s": {"r²SCAN": 398.42, "RPBE": 398.45, "PBEsol": 398.64}}, "clean_face's_work_function_eV": {"r²SCAN": 3.28, "RPBE": 3.18, "PBEsol": 3.49}, "work_function_with_the_species_in_r²SCAN_eV": 4.95}, "lines": [{"line": "Mo 3d5/2", "atom": "Mo1", "which_is": "Mo in MoOCl4, bonded to O and 4 Cl, and to N and Ta of the surface", "atoms_like_it_with_itself": 1, "bond_lengths_ang": {"O": [2.02], "Cl": [2.38, 2.42, 2.51, 2.56], "surface N": [2.22], "surface Ta": [2.74]}, "height_over_the_clean_face's_outermost_heavy_atom_ang": 1.6, "binding_energy_eV": {"r²SCAN": 228.4, "RPBE": 228.36, "PBEsol": 228.38}, "shifts": [{"from": "free MoOCl4's Mo bonded to O and 4 Cl", "eV": {"r²SCAN": -8.4, "RPBE": -8.01, "PBEsol": -7.66}, "initial-state_part_in_r²SCAN_eV": -4.99, "final-state_part_in_r²SCAN_eV": -3.41}], "in_r²SCAN": {"bader_charge_without_and_with_the_hole_e": [1.44, 1.06], "species'_gain_of_bader_electrons_with_the_hole": 1.18, "correction_for_the_hole's_images_already_included_eV": 0.0}}, {"line": "Cl 2p3/2", "atom": "Cl2", "which_is": "Cl in MoOCl4, bonded to Mo, and to Ta of the surface", "atoms_like_it_with_itself": 2, "bond_lengths_ang": {"Mo": [2.56], "surface Ta": [2.46]}, "height_over_the_clean_face's_outermost_heavy_atom_ang": 1.8, "binding_energy_eV": {"r²SCAN": 198.9, "RPBE": 198.93, "PBEsol": 198.95}, "shifts": [{"from": "free MoOCl4's Cl bonded to Mo", "eV": {"r²SCAN": -3.61, "RPBE": -3.57, "PBEsol": -3.37}, "initial-state_part_in_r²SCAN_eV": -1.77, "final-state_part_in_r²SCAN_eV": -1.84}], "in_r²SCAN": {"bader_charge_without_and_with_the_hole_e": [-0.62, -0.02], "species'_gain_of_bader_electrons_with_the_hole": 0.61, "range_of_the_like_atoms'_initial-state_shifts_from_this_one_eV": [0.0, 0.16], "correction_for_the_hole's_images_already_included_eV": -0.01}}, {"line": "Cl 2p3/2", "atom": "Cl3", "which_is": "Cl in MoOCl4, bonded to Mo, and to Ta of the surface", "atoms_like_it_with_itself": 1, "bond_lengths_ang": {"Mo": [2.42], "surface Ta": [2.4]}, "height_over_the_clean_face's_outermost_heavy_atom_ang": 1.9, "binding_energy_eV": {"r²SCAN": 199.32, "RPBE": 199.36, "PBEsol": 199.38}, "shifts": [{"from": "free MoOCl4's Cl bonded to Mo", "eV": {"r²SCAN": -3.19, "RPBE": -3.14, "PBEsol": -2.95}, "initial-state_part_in_r²SCAN_eV": -1.14, "final-state_part_in_r²SCAN_eV": -2.05}], "in_r²SCAN": {"bader_charge_without_and_with_the_hole_e": [-0.55, -0.02], "species'_gain_of_bader_electrons_with_the_hole": 0.66, "correction_for_the_hole's_images_already_included_eV": -0.01}}, {"line": "O 1s", "atom": "O4", "which_is": "O in MoOCl4, bonded to Mo, and to Ta of the surface", "atoms_like_it_with_itself": 1, "bond_lengths_ang": {"Mo": [2.02], "surface Ta": [1.85]}, "height_over_the_clean_face's_outermost_heavy_atom_ang": 1.6, "binding_energy_eV": {"r²SCAN": 529.74, "RPBE": 529.8, "PBEsol": 529.97}, "shifts": [{"from": "free MoOCl4's O bonded to Mo", "eV": {"r²SCAN": -6.1, "RPBE": -5.94, "PBEsol": -5.66}, "initial-state_part_in_r²SCAN_eV": -3.74, "final-state_part_in_r²SCAN_eV": -2.36}], "in_r²SCAN": {"bader_charge_without_and_with_the_hole_e": [-0.98, -0.68], "species'_gain_of_bader_electrons_with_the_hole": 0.82, "correction_for_the_hole's_images_already_included_eV": 0.0}}, {"line": "Cl 2p3/2", "atom": "Cl5", "which_is": "Cl in MoOCl4, bonded to Mo", "atoms_like_it_with_itself": 1, "bond_lengths_ang": {"Mo": [2.38]}, "height_over_the_clean_face's_outermost_heavy_atom_ang": 3.9, "binding_energy_eV": {"r²SCAN": 197.09, "RPBE": 197.22, "PBEsol": 197.24}, "shifts": [{"from": "free MoOCl4's Cl bonded to Mo", "eV": {"r²SCAN": -5.42, "RPBE": -5.28, "PBEsol": -5.08}, "initial-state_part_in_r²SCAN_eV": -3.84, "final-state_part_in_r²SCAN_eV": -1.58}], "in_r²SCAN": {"bader_charge_without_and_with_the_hole_e": [-0.59, 0.03], "species'_gain_of_bader_electrons_with_the_hole": 0.75, "correction_for_the_hole's_images_already_included_eV": -0.12}}, {"line": "Ta 4f7/2", "atom": "Ta6", "which_is": "surface Ta bonded to 5 N, and to Cl and Mo of the species", "atoms_like_it_with_itself": 1, "bond_lengths_ang": {"N": [2.19, 2.22, 2.25, 2.29, 2.33], "species Cl": [2.4], "species Mo": [2.74]}, "height_over_the_clean_face's_outermost_heavy_atom_ang": -0.4, "binding_energy_eV": {"r²SCAN": 24.16, "RPBE": 23.99, "PBEsol": 23.95}, "shifts": [{"from": "the substrate's own line", "eV": {"r²SCAN": 0.14, "RPBE": 0.08, "PBEsol": 0.06}, "initial-state_part_in_r²SCAN_eV": 0.0, "final-state_part_in_r²SCAN_eV": 0.14}], "in_r²SCAN": {"bader_charge_without_and_with_the_hole_e": [1.96, 1.47], "correction_for_the_hole's_images_already_included_eV": 0.0}}, {"line": "N 1s", "atom": "N7", "which_is": "surface N bonded to 5 Ta, and to Mo of the species", "atoms_like_it_with_itself": 1, "bond_lengths_ang": {"Ta": [2.21, 2.22, 2.24, 2.24, 2.27], "species Mo": [2.22]}, "height_over_the_clean_face's_outermost_heavy_atom_ang": -0.6, "binding_energy_eV": {"r²SCAN": 397.87, "RPBE": 397.94, "PBEsol": 398.14}, "shifts": [{"from": "the substrate's own line", "eV": {"r²SCAN": -0.55, "RPBE": -0.51, "PBEsol": -0.5}, "initial-state_part_in_r²SCAN_eV": -0.58, "final-state_part_in_r²SCAN_eV": 0.03}], "in_r²SCAN": {"bader_charge_without_and_with_the_hole_e": [-1.76, -1.46], "correction_for_the_hole's_images_already_included_eV": 0.0}}, {"line": "Ta 4f7/2", "atom": "Ta8", "which_is": "surface Ta bonded to 5 N, and to Cl of the species", "atoms_like_it_with_itself": 2, "bond_lengths_ang": {"N": [2.12, 2.21, 2.22, 2.27, 2.27], "species Cl": [2.45]}, "height_over_the_clean_face's_outermost_heavy_atom_ang": -0.7, "binding_energy_eV": {"r²SCAN": 24.1, "RPBE": 23.94, "PBEsol": 23.9}, "shifts": [{"from": "the substrate's own line", "eV": {"r²SCAN": 0.08, "RPBE": 0.02, "PBEsol": 0.01}, "initial-state_part_in_r²SCAN_eV": -0.01, "final-state_part_in_r²SCAN_eV": 0.09}], "in_r²SCAN": {"bader_charge_without_and_with_the_hole_e": [1.99, 1.49], "correction_for_the_hole's_images_already_included_eV": 0.0}}, {"line": "Ta 4f7/2", "atom": "Ta9", "which_is": "surface Ta bonded to 5 N, and to O of the species", "atoms_like_it_with_itself": 1, "bond_lengths_ang": {"N": [2.21, 2.24, 2.25, 2.3, 2.51], "species O": [1.85]}, "height_over_the_clean_face's_outermost_heavy_atom_ang": -0.2, "binding_energy_eV": {"r²SCAN": 24.27, "RPBE": 24.05, "PBEsol": 23.99}, "shifts": [{"from": "the substrate's own line", "eV": {"r²SCAN": 0.25, "RPBE": 0.13, "PBEsol": 0.09}, "initial-state_part_in_r²SCAN_eV": -0.31, "final-state_part_in_r²SCAN_eV": 0.56}], "in_r²SCAN": {"bader_charge_without_and_with_the_hole_e": [2.14, 1.76], "correction_for_the_hole's_images_already_included_eV": 0.0}}], "agreement_of_the_functionals": {"shifts_whose_sign_they_agree_on": 6, "shifts_whose_sign_they_disagree_on": 0, "other_shifts_within_0.1_eV_of_zero_in_one_or_more": 3, "their_mean_span": "0.26 eV, or 9% of the shifts' mean size"}, "clean_face's_top_atoms'_binding_energies_in_r²SCAN_eV": ["N bonded to 5 Ta, 0.0 Å deep: 397.65", "Ta bonded to 5 N, 0.7 Å deep: 23.85", "N bonded to 5 Ta, 0.6 Å deep: 397.33"], "structure": {"about": "In Å, with z along the outward normal. The atoms with lines are numbered, and the rest of the species and the slab's nearest atoms follow.", "cell_ang": [[12.409, 0.0, 0.0], [0.0, 12.409, 0.0], [0.0, 0.0, 19.0]], "atoms": ["Mo1 0.00 0.00 0.00", "Cl2 -1.85 -1.75 0.27", "Cl3 1.70 -1.69 0.36", "O4 1.40 1.46 0.04", "Cl5 -0.01 0.16 2.38", "Ta6 1.17 -1.49 -1.97", "N7 -0.49 -0.03 -2.17", "Ta8 -1.99 1.66 -2.23", "Ta9 1.17 1.44 -1.79", "Cl -1.88 1.65 0.22", "N -3.55 3.08 -1.99", "N 2.77 -0.02 -2.18", "Ta -0.17 -0.02 -4.35", "N -1.92 1.35 -4.42", "N -0.31 3.11 -2.14", "Ta -1.96 -1.72 -2.19", "N -0.30 -3.20 -2.10", "N -3.50 -0.03 -2.09", "N 2.79 -3.10 -2.13", "N 2.79 3.05 -2.08", "N 1.21 -1.77 -4.28", "N 1.21 1.70 -4.29", "Ta -3.28 3.09 -4.25", "Ta -0.49 3.04 -4.30", "N -1.92 -1.39 -4.41", "Ta -2.00 4.72 -2.26", "Ta 2.49 -0.03 -4.38", "Ta -3.61 -0.02 -4.31", "N -3.54 -3.13 -2.00", "Ta -5.15 1.42 -2.23", "Ta -0.50 -3.08 -4.27", "Ta 4.44 -1.51 -2.28", "Ta 4.42 1.47 -2.28", "Ta 1.35 -4.80 -2.25"]}, "run_times": ["the ground state of a slab in VASP, in PBEsol and then RPBE and then r²SCAN (102 atoms): 1,689 s on 16 vCPUs (Intel Xeon).", "a core hole of a slab in VASP, in PBEsol and then RPBE and then r²SCAN, 9 runs (102 atoms): 2,023 to 3,470 s each on 16 vCPUs (AMD EPYC, Intel Xeon)."]}